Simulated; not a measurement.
{"property": "capture of carriers at a defect's level", "host": "monoclinic HfO₂", "formula": "HfO2", "space_group": "P2_1/c", "defect": "Ca on a site of Hf next to Mg on a site of Hf", "symbol": "Ca_Hf–Mg_Hf", "level": "(-1/-2)", "method": "Every value is calculated by DFT, and not measured, in our plane-wave PAW DFT code. Each is under its method's name: the screened hybrid HSE06; DD-r²SCAN, which is r²SCAN with a share of 1/ε∞ = 0.22 of unscreened exact exchange; the middle-range hybrid HISS; or plain r²SCAN, whose gap is too narrow. The cell has 144 sites, on r²SCAN's lattice, with one mean-value k-point and smooth cutoffs centred on 510 eV (HSE06 and HISS) and 540 eV (DD-r²SCAN and r²SCAN). Each charge's start came from a search of many sites, shapes and spins in r²SCAN and HSE06, on an earlier build. HSE06 relaxed those starts. To find two states that a downhill path joins, one charge's structure is then given the other charge and relaxed. Each method relaxed both states at those spins, and followed each along the line through the minima, with closed shells kept unpolarised. Lower electronic states were searched for at both minima's structures, and not at the other points. The points take a looser SCF tolerance than the default, which moved a test's energy by under 0.2 meV. Where the carrier leaves its orbital on the defect, the difference of the two curves is extended as a straight line. Levels have Kumagai and Oba's correction (Phys. Rev. B 89, 195205), and count from that method's own band edges. The ions beyond the cell are added, as a second vibration that a point charge displaces, to the relaxation energies, Huang–Rhys factors, light, barriers and cross-sections. Cross-sections follow Alkauskas, Yan and Van de Walle (Phys. Rev. B 90, 075202), on each method's anharmonic curves. All take HSE06's electron–phonon coupling with the bands within 26 meV of the edge, uncorrected for the cell's charge, and a point charge's Sommerfeld factor at HSE06's harmonic mean mass. That analysis is by our own code. There is no spin–orbit coupling, dispersion term, vibrational entropy or narrowing of the gap by vibrations.", "lab_check": {"result": "This kind missed most of the marks that were set before it was compared with measurements. Only its levels passed. The figures are HSE06's, mostly for Si, Ge and GaN, and no gate oxide or silicon nitride was checked.", "levels": "Passed in HSE06 and DD-r²SCAN, and missed in the other two. 55 of 57 were found, and missed by 0.13 eV on average (10% of the gap), and by up to 0.67. DD-r²SCAN's missed by 0.13, HISS's by 0.18 and r²SCAN's by 0.28. Differences within a host missed by 0.14 eV, which is 90% of their mean size, though those over 0.2 eV had the right sign in 93% of pairs. The only three in oxides (Ga₂O₃ and ZnO) were all about 0.4 eV too shallow (34 to 71% of their depth). HSE06's gaps of GaN and AlN are 8% too narrow, and the other hybrids' 5 to 16% too wide. Oxides' gaps may be further off.", "relaxation_energies": "Missed. 20 were too large by 0.17 eV on average (53% of the measured mean), as an offset and not a factor, and the other hybrids' were larger still. In GaN about 0.07 eV of that comes from how the measured ones are defined. Changes within a host were good to 28%, and those over 0.1 eV had the right sign in 96% of pairs. Ten phonon energies were 37% too low, largely as they leave out the ions beyond the cell.", "light": "Missed. All 16 energies were too low, by 0.45 eV on average (17%; DD-r²SCAN's missed by 12% and HISS's by 11%) and by up to 1.3 in ZnO, though changes over 0.2 eV within a host all had the right sign. Ten widths in GaN were within 11% on average, but their order was unreliable.", "cross_sections": "Missed badly. 30 of 44 got a value. The 16 that release under three times their relaxation energy were off by a median factor of 10, and by up to 10⁵. The other 14 were off by a median factor of about 6,000, and by up to 10¹⁰ or more, nearly all too low, as were all 7 at attractive centres.", "barriers": "Missed. The cross-sections' own had a value for only 11, which missed by 0.02 eV on average, or as much as their size. Of the 16 classical barriers on the curves, 8 were under 0.1 eV, and the rest were 0.12 to 2.3 eV. So a high barrier or a small cross-section here doesn't show that the real capture is slow."}, "known_error": "A random sample, of 69 levels of 25 defects, was repeated in HSE06 in a cell about twice as large, at one k-point. In gaps over 2 eV the levels moved by 0.3% of the gap on average, the relaxation energies by 1.5% of their mean and the barriers by 5% of theirs. In narrower gaps those were 1.3%, 7% and 27%, the last mostly in a few cases. Cross-sections typically moved under twofold, but at worst by over 10⁵ (in Ge). By the later, fuller set of those repeats, about one in nine distances between the minima, and one in seven Huang–Rhys factors, moved by 10% or more. Searching 26 crossings in all coordinates changed their barriers by about 20% of their mean, and lowered 5 by over 0.1 eV. In a small cell, VASP's HSE06 repeated 172 sums of the two relaxation energies to 0.3% of their mean in the wider gaps, and to 0.5% in the narrower. In one more it ended in another electronic state, and was 55% higher. A barrier that rests on an extended curve is rough. Searching 61 defects again, with three times the random moves, found a lower state at 7 of their 183 stable charges (4%).", "definitions": "Q is the mass-weighted distance along the straight line from the higher charge's minimum (x = 0) to the lower's (x = 1). A charge's relaxation energy is its energy at the other's structure above its own minimum. Its phonon energy is from the cell's curvature along Q about that minimum, and its Huang–Rhys factor counts the phonons in its relaxation. A barrier on the curves is the least classical energy at which the two states meet, with the carrier at its band's edge. Tunnelling or a crossing off the line can make a real activation energy far lower, and a repulsive centre's field adds to it. Marcus's is (released − λ)²/4λ, for the mean relaxation energy λ, where the two are within twofold. A capture is inverted if it releases more than the final charge's relaxation energy. Light's energies are vertical ones, between the level and that band's edge. They're given where they lie in the gap and both charges keep the carrier on the defect, and don't show that it glows. A width is at half height, for a Gaussian. It takes one vibration along the line for all those in the cell, and so is narrower than they would give wherever soft and stiff ones both take part. A cross-section is for direct capture by many phonons alone, into one final structure, and is the coefficient over √(3kT/m), with the density-of-states mass. It leaves out capture through excited or hydrogen-like states, other vibrations, Auger capture and light, so a real one can be far larger. The carrier is taken to be in its band, though many oxides trap holes by themselves. A host's atom between the sites, with an empty site beside it, has sometimes just swung aside by about 1 Å, with its bonds whole. A small v is a vacancy.", "notes_with_values_in_HSE06_unless_they_name_another_method": ["In this host HSE06 traps a hole with no defect, about 0.11 eV from its band's edge. So a defect binds one only by as much as its level is deeper than that.", "Some of these results are doubtful; see the notes after them."], "band_gap_eV": {"HSE06": 5.72, "DD-r²SCAN": 6.58, "HISS": 6.58, "r²SCAN": 4.59}, "level_above_valence_band_eV": {"HSE06": 0.84, "DD-r²SCAN": 1.34, "HISS": 1.4}, "distance_between_the_minima_u½Å": {"HSE06": 3.19, "DD-r²SCAN": 3.28, "HISS": 3.32}, "longest_move_of_an_atom_Å": {"HSE06": 0.23, "DD-r²SCAN": 0.21, "HISS": 0.2}, "part_of_each_relaxation_energy_from_ions_beyond_the_cell_eV": 0.28, "states": [{"charge": -1, "net_spin_μB": 1, "structure_in_HSE06": "One O lies between the sites, with 1 O at 1.46 Å, 1 Mg at 1.99 Å and 2 Hf at 2.11 to 2.75 Å. One Ca lies on a 7-fold site of Hf, with 6 O at 2.20 to 2.37 Å. One Mg lies 0.40 Å from a 7-fold site of Hf, with 6 O at 1.96 to 2.39 Å. A 3-fold site of O is empty, 1.12 Å from the O, 2.02 Å from the Ca and 2.37 Å from the Mg.", "relaxation_is_a_rough_one_from_an_extended_curve_in": "HSE06, DD-r²SCAN and HISS", "relaxation_energy_eV": {"HSE06": 1.18, "DD-r²SCAN": 1.24, "HISS": 1.43}, "phonon_energy_meV": {"HSE06": 28, "DD-r²SCAN": 29, "HISS": 30}, "Huang_Rhys_factor": {"HSE06": 36.0, "DD-r²SCAN": 37.0, "HISS": 42.0}}, {"charge": -2, "net_spin_μB": 0, "structure_in_HSE06": "One O lies between the sites, with 1 O at 1.46 Å, 1 Mg at 1.99 Å and 2 Hf at 2.11 to 2.76 Å. One Ca lies on a 7-fold site of Hf, with 6 O at 2.18 to 2.38 Å. One Mg lies 0.41 Å from a 7-fold site of Hf, with 6 O at 1.96 to 2.37 Å. A 3-fold site of O is empty, 1.12 Å from the O, 2.01 Å from the Ca and 2.38 Å from the Mg.", "relaxation_energy_eV": {"HSE06": 1.37, "DD-r²SCAN": 1.44, "HISS": 1.51}, "phonon_energy_meV": {"HSE06": 30, "DD-r²SCAN": 31, "HISS": 32}, "Huang_Rhys_factor": {"HSE06": 39.0, "DD-r²SCAN": 41.0, "HISS": 42.0}}], "electron_capture": {"reaction": "Ca_Hf–Mg_Hf(-1) + e⁻ → Ca_Hf–Mg_Hf(-2)", "centre": "repulsive", "energy_released_eV": {"HSE06": 4.88, "DD-r²SCAN": 5.24, "HISS": 5.18}, "barrier_on_the_curves_eV": {"DD-r²SCAN": "over 2.5", "HISS": "over 2.5"}, "Marcus's_barrier_eV": {"HSE06": "over 2.5", "DD-r²SCAN": "over 2.5", "HISS": 2.34}, "emitted_light_eV": {"HSE06": 3.5, "DD-r²SCAN": 3.8, "HISS": 3.67}, "its_width_at_0_K_eV": {"HSE06": 0.56, "DD-r²SCAN": 0.57, "HISS": 0.58}, "doubts_on_the_cross_section": "In HSE06 the capture releases over three times its relaxation energy, where one vibration gives far too little, and other routes usually take over.", "direct_multiphonon_cross_section_at_300_K_cm²": {"HSE06": "under 1e-24", "DD-r²SCAN": "under 1e-24", "HISS": "under 1e-24"}, "in_HSE06": {"coupling_eV_per_u½Å": 0.0043, "coupling_taken_at": "Ca_Hf–Mg_Hf(-1)", "Sommerfeld_factor_at_300_K": 0.009}}, "hole_capture": {"reaction": "Ca_Hf–Mg_Hf(-2) + h⁺ → Ca_Hf–Mg_Hf(-1)", "centre": "attractive", "energy_released_eV": {"HSE06": 0.84, "DD-r²SCAN": 1.34, "HISS": 1.4}, "barrier_rests_on_an_extended_curve_in": "HSE06, DD-r²SCAN and HISS", "barrier_on_the_curves_eV": {"HSE06": 0.03, "DD-r²SCAN": 0.0, "HISS": 0.0}, "Marcus's_barrier_eV": {"HSE06": 0.04, "DD-r²SCAN": 0.0, "HISS": 0.0}, "absorbed_light_that_frees_the_carrier_eV": {"HSE06": 2.22, "DD-r²SCAN": 2.78, "HISS": 2.91}, "doubts_on_the_cross_section": "A value over 1.4e-14 cm² passes what s-wave scattering allows at 300 K, so it only shows that the capture is very fast.", "direct_multiphonon_cross_section_at_300_K_cm²": {"HSE06": 8.1e-13, "DD-r²SCAN": 2.3e-12, "HISS": 2.2e-12}, "its_range_among_the_hybrids_in_decades": 0.5, "in_HSE06": {"coupling_eV_per_u½Å": 0.045, "coupling_taken_at": "Ca_Hf–Mg_Hf(-1)", "Sommerfeld_factor_at_300_K": 30.0, "coefficient_at_300_K_cm³_per_s": 5.4e-06, "cross_section_cm²": {"150 K": 1.5e-12, "450 K": 5.6e-13}, "its_activation_energy_near_300_K_eV": -0.02}}, "agreement_between_methods": {"the_level_lies": {"in the gap's lower half": "HSE06, DD-r²SCAN and HISS"}, "the_lower_barrier_on_the_curves_is": {"the hole's": "HSE06, DD-r²SCAN and HISS"}, "the_electron's_capture_is": {"inverted": "HSE06, DD-r²SCAN and HISS"}, "the_hole's_capture_is": {"not inverted": "HSE06 and HISS", "inverted": "DD-r²SCAN"}, "range_of_λ_among_the_hybrids_as_percent_of_its_mean": 14}, "atoms_in_HSE06": {"orbital_that_takes_the_carrier": "By Löwdin's projections at x = 0.5 and one k-point, which can make like atoms differ, it has 62% on O8 (mostly p), 10% on O12 (mostly p) and 5% on O14 (mostly p), and 6% on the half of the atoms that is furthest from the defect.", "bonds_and_near_distances_that_change_most_Å_from_-1_to_-2": ["Hf2–O8 2.211 → 2.059", "Hf3–O8 2.118 → 1.967", "Hf3–O16 2.083 → 2.187", "Hf3–O15 2.188 → 2.291", "Hf2–O13 2.088 → 2.169", "Hf4–O12 2.196 → 2.120"], "columns": "atom | place at x = 0, in Å from the defect's middle | move to x = 1, in Å | moments at x = 0 and 1, in μB | Bader charges likewise", "nearest_atoms": ["O1 | 0.94 0.03 0.51 | -0.01 -0.02 0.01 | 0.00 0.00 | -0.75 -0.75", "Ca1 | -1.88 1.23 -0.04 | 0.06 0.07 -0.02 | 0.01 0.00 | 1.60 1.60", "Mg1 | 1.05 -1.55 -0.71 | 0.01 0.00 -0.01 | 0.00 0.00 | 1.76 1.76", "O2 | 2.20 -0.03 1.25 | 0.01 -0.01 -0.01 | 0.00 0.00 | -0.79 -0.79", "O3 | -0.76 -2.29 -0.74 | 0.01 0.00 -0.01 | 0.00 0.00 | -1.42 -1.42", "O4 | 2.20 -2.83 -1.71 | 0.00 -0.01 0.00 | 0.00 0.00 | -1.45 -1.45", "O5 | 0.26 -0.50 -2.30 | 0.01 -0.01 -0.01 | 0.00 0.00 | -1.40 -1.41", "O6 | 1.77 -2.68 0.97 | 0.00 -0.01 0.00 | 0.00 0.00 | -1.43 -1.44", "O7 | -2.60 -0.21 -1.54 | 0.02 0.02 0.00 | 0.00 0.00 | -1.41 -1.41", "O8 | -0.46 2.77 -0.87 | -0.13 0.17 0.07 | 0.76 0.00 | -0.85 -1.36", "O9 | -1.00 2.09 1.84 | -0.05 -0.07 0.10 | 0.02 0.00 | -1.35 -1.36", "O10 | -3.01 -0.28 1.21 | 0.02 0.01 -0.01 | 0.00 0.00 | -1.41 -1.41", "O11 | -3.48 2.53 1.02 | 0.00 0.01 0.00 | 0.00 0.00 | -1.41 -1.41", "Hf2 | -1.44 3.57 -2.69 | 0.06 -0.05 0.07 | 0.00 0.00 | 2.76 2.76", "O12 | -0.21 2.06 -3.31 | 0.01 -0.03 -0.08 | 0.09 0.00 | -1.32 -1.37", "Hf3 | 1.18 4.03 -0.46 | -0.14 -0.06 -0.02 | 0.01 0.00 | 2.75 2.74", "O13 | -2.06 5.01 -4.07 | 0.01 -0.01 0.01 | 0.00 0.00 | -1.41 -1.42", "O14 | -0.15 5.37 0.28 | 0.04 0.13 -0.02 | 0.03 0.00 | -1.36 -1.37", "O15 | 2.22 5.05 1.17 | -0.01 -0.02 0.01 | 0.00 0.00 | -1.41 -1.42", "Hf4 | -0.97 1.35 -5.25 | 0.01 0.01 -0.01 | 0.01 0.00 | 2.77 2.77", "O16 | 2.67 5.11 -1.45 | -0.02 -0.01 -0.01 | 0.00 0.00 | -1.40 -1.42"]}, "curves_in_HSE06": {"columns": "x | Q in u½Å | the cell's energy in eV above its own minimum, of Ca_Hf–Mg_Hf(-1) | of Ca_Hf–Mg_Hf(-2). Brackets mark a point that the curve leaves out, as one charge's electrons are changing their state there or before it, and a dash one that wasn't obtained.", "points": ["-1.62 | -5.17 | 2.597 | 6.889", "-1.19 | -3.80 | 1.400 | 4.925", "-0.78 | -2.50 | 0.603 | 3.335", "-0.39 | -1.26 | 0.151 | 2.076", "0.00 | 0.00 | 0.000 | 1.088", "0.25 | 0.80 | 0.058 | 0.619", "0.50 | 1.60 | 0.219 | 0.278", "0.75 | 2.39 | (0.433) | 0.070", "1.00 | 3.19 | (0.538) | 0.000", "1.35 | 4.32 | (0.681) | 0.144", "1.72 | 5.50 | (1.116) | 0.604", "2.10 | 6.70 | (1.885) | 1.401", "2.49 | 7.95 | (3.050) | 2.599"]}, "host_crystal": {"primitive_cell_Å": ["5.1136 0.0000 -0.0068", "0.0000 5.1816 0.0000", "-0.8647 0.0000 5.2237"], "supercell_matrix": [[-1, 2, -1], [1, 2, 1], [2, -1, -1]], "nearest_image_Å": 12.4, "means_over_directions_in_r²SCAN": {"optical_permittivity": 4.55, "static_permittivity": 17.6, "mean_longitudinal_optical_phonon_meV": 83}, "masses_of_one_band_and_valley_in_HSE06": {"electron": {"density_of_states": 1.6, "harmonic_mean": 1.3}, "hole": {"density_of_states": 3.1, "harmonic_mean": 2.7}}}, "notes_on_the_results": {"notes_with_values_in_HSE06_unless_they_name_another_method": ["This Ca_Hf–Mg_Hf(-1) lies 0.46 eV above the lowest that was found at that charge, and so is metastable. The level between the two charges' lowest states is at 1.31 eV from the valence band's edge.", "Ca_Hf–Mg_Hf(-1) is never the lowest charge (a negative U), by at least 0.06 eV: 0 and -2 are equal at 1.37 eV from the valence band's edge.", "In HSE06 the carrier changes its orbital on the defect between the minima. The curves keep to one orbital, so barriers beyond that change are less sure.", "In r²SCAN a carrier spread over the cell on relaxing, so there are no values."]}, "run_times": ["HSE06 relaxation and search for lower electronic states in our DFT code, 4 runs (144 atoms): 32 to 54 s each on one H100.", "HSE06 in our DFT code: both charges' relaxations, the points of both curves, and the searches for lower electronic states (144 atoms): 282 s on one H100.", "HSE06 relaxation of the perfect supercell, and band edges in the primitive cell, in our DFT code (144 atoms): 19 s on one H200.", "HSE06 electron–phonon couplings with the band edges in our DFT code (144 atoms): 139 s on one H100.", "DD-r²SCAN in our DFT code: both charges' relaxations, the points of both curves, and the searches for lower electronic states (144 atoms): 346 s on one H100.", "DD-r²SCAN relaxation of the perfect supercell, and band edges in the primitive cell, in our DFT code (144 atoms): 17 s on one H200.", "HISS in our DFT code: both charges' relaxations, the points of both curves, and the searches for lower electronic states (144 atoms): 337 s on one H100.", "HISS relaxation of the perfect supercell, and band edges in the primitive cell, in our DFT code (144 atoms): 49 s on one H200.", "r²SCAN in our DFT code: both charges' relaxations, the points of both curves, and the searches for lower electronic states (144 atoms): 1,152 s on 32 vCPUs (Intel Xeon 6975P-C).", "r²SCAN relaxation of the perfect supercell, and band edges in the primitive cell, in our DFT code (144 atoms): 20 s on 32 vCPUs (AMD EPYC)."]}